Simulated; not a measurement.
{"formula": "MnInAlS4", "space_group": "Imma", "property": "Bader charges", "method": {"name": "r²SCAN, with Bader's analysis of the density", "program": "our DFT code", "known_error": "In our tests on over 100 crystals, our DFT code's and VASP's mean charges of an element differed by 0.01 e in the median, and by about 0.3 e at most, in perchlorates, where our DFT code's match a calculation with all the electrons."}, "notes": ["Sites are numbered by element in the order of the structure's list, and are given only where an element's atoms differ by 0.05 e or more.", "A Bader charge is not an oxidation state: in a salt it's usually smaller, and in an alloy it also counts how the atoms share the space.", "Our own script averages the atoms' charges, and gives any maximum of the density on a bond between two like atoms of a non-metal or metalloid to those atoms.", "The remaining notes are on the crystal's structure and ground state.", "r²SCAN can choose the wrong magnetic order, or give one to a crystal that really has none."], "caution": "The crystal's structure or ground state is in some doubt; see the notes after the results.", "values": {"mean_charges_e": {"Mn": 1.31, "In": 1.48, "Al": 2.33, "S": -1.28}, "charges_of_unlike_sites_e": {"S1": -1.31, "S2": -1.25}, "mean_basin_volumes_Å3": {"Mn": 11.2, "In": 14.6, "Al": 5.8, "S": 27.7}}, "structure": {"cell": {"a": 7.319, "b": 7.459, "c": 10.426}, "sites": [["Mn", "4c", 0.25, 0.25, 0.25], ["In", "4a", 0, 0, 0], ["Al", "4e", 0, 0.25, 0.6336], ["S", "8h", 0, 0.0079, 0.2498], ["S", "8i", 0.2487, 0.25, 0.4962]], "relaxed_in": "r²SCAN", "starting_structure": "a calculated one from the Alexandria database"}, "ground_state": {"method": "r²SCAN", "program": "our DFT code", "energy_above_hull_meV_per_atom": 51, "magnetic_order": "antiferromagnetic"}, "notes_on_the_results": {"notes": ["The remaining notes are on the crystal's structure and ground state.", "Without a U, the gap in r²SCAN of a compound with moments on an open d shell can be several times too narrow."]}, "run_times": {"this_property": ["Our DFT code, r²SCAN single point with Bader charges (28 atoms, 72 k-points, spin-polarised): 35 s on 16 vCPUs (AMD EPYC)."]}}